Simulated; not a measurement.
{"formula": "Au8ZnSn2", "space_group": "C2/m", "property": "electric field gradients and quadrupole couplings", "method": {"name": "r²SCAN", "program": "dft", "known_error": "These runs use's own PAW data, which differ from the ground state's."}, "notes": ["The gradients are for atoms at rest. Vzz is the tensor's principal value of largest size. A coupling is the size of eQVzz/h, for the isotope's tabulated quadrupole moment Q (Stone, IAEA, INDC(NDS)-0833, 2021). A site's number counts its element's sites in the structure's order.", "Spin–orbit coupling is left out, which can move the gradients at and beside Au and Sn. In our tests it moved some heavy elements' by next to nothing, and Bi's in Bi₂Se₃ by over half."], "caution": "Some of these results are doubtful; see the notes after them.", "values": {"sites": {"Au1": {"Vzz_1e21_V_per_m2": 12.8, "asymmetry": 0.33, "Vzz_axis": "at 76° to its shortest bond (to Zn)", "isotope": "197Au", "quadrupole_coupling_size_MHz": 169, "highest_NQR_line_MHz": 86.1}, "Au2": {"Vzz_1e21_V_per_m2": 13.0, "asymmetry": 0.63, "Vzz_axis": "at 84° to its shortest bond (to Zn)", "isotope": "197Au", "quadrupole_coupling_size_MHz": 171, "highest_NQR_line_MHz": 91.3}, "Au3": {"Vzz_1e21_V_per_m2": -6.51, "asymmetry": 0.29, "Vzz_axis": "towards a neighbouring Au", "isotope": "197Au", "quadrupole_coupling_size_MHz": 86.1, "highest_NQR_line_MHz": 43.7}, "Au4": {"Vzz_1e21_V_per_m2": 9.51, "asymmetry": 0.44, "Vzz_axis": "at 52° to its shortest bond (to Zn)", "isotope": "197Au", "quadrupole_coupling_size_MHz": 126, "highest_NQR_line_MHz": 64.8}, "Zn": {"Vzz_1e21_V_per_m2": -3.49, "asymmetry": 0.28, "isotope": "67Zn", "quadrupole_coupling_size_MHz": 10.3, "highest_NQR_line_MHz": 3.04}, "Sn": {"Vzz_1e21_V_per_m2": 5.01, "asymmetry": 0.86}}}, "structure": {"cell": {"a": 14.263, "b": 4.303, "c": 8.086, "beta": 121.31}, "sites": [["Au", "4i", 0.1232, 0, 0.3829], ["Au", "4i", 0.177, 0, 0.9727], ["Au", "4i", 0.3036, 0, 0.7678], ["Au", "4i", 0.4732, 0, 0.1821], ["Zn", "2a", 0, 0, 0], ["Sn", "4i", 0.3595, 0, 0.3814]], "relaxed_in": "r²SCAN", "starting_structure": "a calculated one from the Alexandria database"}, "ground_state": {"method": "r²SCAN", "program": "dft", "energy_above_hull_meV_per_atom": 41, "magnetic_order": "none"}, "notes_on_the_results": {"notes": ["At Au3, a coarser mesh of k-points changes the gradient by 7%.", "By Löwdin's projections in the DFT code, Au1's d orbitals hold 9.72 electrons, and dxy + dx²−y² − (dxz + dyz)/2 − dz² is −0.06, with z along the axis of Vzz; Au2's d orbitals hold 9.75 electrons, and dxy + dx²−y² − (dxz + dyz)/2 − dz² is −0.01, with z along the axis of Vzz; Au4's d orbitals hold 9.73 electrons, and dxy + dx²−y² − (dxz + dyz)/2 − dz² is +0.02, with z along the axis of Vzz. These counts move charge from anions to cations, so they compare only between sites with like neighbours, and to about 0.03 electron. A positive imbalance makes Vzz more positive, but uneven p orbitals, which aren't counted, often outweigh it.", "The gradient at Au1, Au2, Au3 and Au4 is less sure than the known error says. Those of linear gold(I) were 11 to 38% too small, and those of square-planar gold(III) up to 1.9 mm/s off, most of all where the measured one is near zero.", "At Zn and Sn, a coarser mesh of k-points may change the gradient by up to a quarter, or by 0.04 × 10²¹ V/m² where it is small.", "Where the asymmetry is near 1, Vzz's sign and axis say little."]}, "run_times": {"this_property": ["r²SCAN single point with electric field gradients (11 atoms, 864 k-points): 54 s on 16 vCPUs (Intel Xeon).", "r²SCAN single point with electric field gradients on a coarser k-mesh as a check (11 atoms, 432 k-points): 1.7 min on 4 vCPUs (Intel Xeon).", "r²SCAN single point (11 atoms, 432 k-points): 23 s on 16 vCPUs (AMD EPYC).", "Together these used 27 vCPU-minutes."]}}